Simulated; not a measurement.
{"formula": "ZnNiAlO4", "space_group": "C2/c", "property": "magnetic ground state among collinear orders", "method": {"name": "r²SCAN+U (U = 2.4 eV on Ni)", "program": "dft", "known_error": "On oxides and halides with a U in our tests, it told rightly whether a magnet has a net moment or is an antiferromagnet in 158 of 184, missed measured ordered moments by 0.3 μB on average, and gave an order to 10 of 11 that really have none. Its competing phases and elements may have used one too. Put on one zero, their energies agreed within 0.13 meV per atom in nine of ten, but about one magnetic run in fifty ended in another state."}, "notes": ["The moments are spins alone, and a site's is that within a sphere whose radius is about 0.4 of its atom's shortest bond.", "A label such as O2 counts that element's sites, in the structure's order.", "In our tests on oxides, the gap in r²SCAN with a U missed measured ones by 0.5 eV on average, and was about as often too wide as too narrow.", "With a U, an order of the d orbitals can distort a crystal far more than it really does."], "caution": "Some of these results are doubtful; see the notes after them.", "values": {"magnetic_order": "antiferromagnetic", "kind_of_order_is_decided_in_this_method": false, "net_moment_μB_per_formula_unit": 0.0, "site_moments_μB": {"Ni": [1.0, -1.0], "O2": [0.03, -0.03], "O1": [0.11, -0.11]}, "list_of_orders_from_another_structure_or_filling": [{"order": "parallel spins", "energy_meV_per_magnetic_atom": 0}, {"order": "the ground state's order (spins opposed in all of the Ni–Ni pairs at 2.94 Å, all at 4.91 Å and none at 5.79 Å)", "energy_meV_per_magnetic_atom": 9.3}, {"order": "spins opposed in none of the Ni–Ni pairs at 2.94 Å, 1/4 at 4.91 Å and half at 5.79 Å", "energy_meV_per_magnetic_atom": 11.8}, {"order": "spins opposed in half of the Ni–Ni pairs at 2.94 Å, half at 4.91 Å and none at 5.79 Å", "energy_meV_per_magnetic_atom": 17.4}]}, "structure": {"cell": {"a": 8.001, "b": 8.002, "c": 5.756, "beta": 133.04}, "sites": [["Zn", "4e", 0, 0.3816, 0.25], ["Ni", "4c", 0.25, 0.25, 0], ["Al", "4a", 0, 0, 0], ["O", "8f", 0.0113, 0.2339, 0.9935], ["O", "8f", 0.2181, 0.0119, 0.9595]], "relaxed_in": "r²SCAN+U (U = 2.4 eV on Ni)", "starting_structure": "a guess, made by putting other elements into a structure that a learned potential had relaxed, and scaling its cell"}, "ground_state": {"method": "r²SCAN+U", "program": "dft", "energy_above_hull_meV_per_atom": 0}, "notes_on_the_results": {"notes": ["The lowest orders lie so close that the rougher and the final runs rank them differently, so the kind of order isn't decided.", "By their coarse meshes of k-points, the list's energies can be several meV off.", "The runs in the list of orders had another structure, spin state or filling of the orbitals than the ground state, so their energies don't measure the coupling of its spins.", "The crystal's relaxation began in space group Imma with 14 atoms in the primitive cell, and didn't keep that symmetry.", "Spins are opposed in all of the Ni–Ni pairs at 2.93 Å. The spins form alternating (110) layers, 2.4 Å apart.", "This is the lowest state found from 12 collinear starts. The list's distances and energies, per Ni, are from rougher runs with fewer k-points, on the structure to which parallel spins first relaxed. With the two compared states relaxed and with the full k-points, this state lies 1.5 meV per Ni below parallel spins. The list leaves out further states, from +17.8 up.", "This order ends lower than in the list, after a relaxation that strains the crystal by up to 3.0% and shifts atoms by up to 0.07 Å.", "Parallel spins gain 54 meV per Ni by a distortion that changes the crystal's symmetry, to which an opposed order led, and the comparison allows for that.", "The electrons with a U may settle in several states, and this is the lowest that a search found in this cell. The orbitals with a U have less symmetry than the starting structure, and the atoms were free to follow."]}}